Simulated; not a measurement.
{"formula": "SnGeO4", "space_group": "I4_1md", "property": "second-order optical susceptibility", "method": {"name": "r²SCAN perturbation theory to third order, for the electrons at low frequency with the ions held", "program": "The DFT code, with our own scripts for the figures over directions", "known_error": "In our tests on 17 crystals with gaps over 1.5 eV in r²SCAN, a main entry was typically 15% from the one measured with infrared light and at worst 3 times it, in NaNO₂, and small entries were far rougher."}, "notes": ["The response has local fields but no excitons, and keeps r²SCAN's own gap, which is about 1.9 eV on its k-mesh, though a mesh can miss the band edges.", "d is half of χ⁽²⁾, in Voigt's notation with x, y and z along a, b and c. Symmetry, and Kleinman's at low frequency, gives the entries that aren't listed, and all change sign in the inverted crystal.", "A powder's d is Kurtz and Perry's root mean square over orientations, which ignores phase matching. The largest d is a size, without its sign.", "Miller's ratio is the powder's d over the cube of the mean linear susceptibility.", "Where a cation has a lone pair, as Pb, Bi and Sn can, r²SCAN can greatly overstate the polar distortion, as it did in PbTiO₃ and Sn₂P₂S₆.", "The values leave out spin–orbit coupling.", "The remaining notes are on the crystal's structure and ground state.", "The gap of an oxide of Zn, Cd, In or tetravalent Sn in r²SCAN is often half the real one."], "values": {"powder_d_pm_per_V": 0.09, "largest_d_with_pump_and_harmonic_polarised_alike_pm_per_V": 0.21, "light_polarised_for_that_d": "along c", "d_pm_per_V": {"d33": -0.21, "d31": 0.06}, "refractive_indices_for_light_polarised": {"across c": 2.005, "along c": 2.088}, "miller_ratio_pm_per_V": 0.003}, "structure": {"cell": {"a": 6.506, "c": 6.074}, "sites": [["Sn", "4a", 0, 0, 0], ["Ge", "4a", 0, 0, 0.497], ["O", "8b", 0, 0.1902, 0.2671], ["O", "8b", 0, 0.1944, 0.7327]], "relaxed_in": "r²SCAN", "starting_structure": "a calculated one from the Alexandria database"}, "ground_state": {"method": "r²SCAN", "program": "dft", "energy_above_hull_meV_per_atom": 50, "magnetic_order": "none"}, "run_times": {"this_property": ["r²SCAN DFPT Raman tensors and χ⁽²⁾ with their ground state (12 atoms, 4×4×4 k-mesh, 7×7×7 k-mesh for the density and further k-points of its own for the field's response): 2.1 min on 16 vCPUs (AMD EPYC)."]}}